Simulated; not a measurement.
{"formula": "BaAgSb", "space_group": "P6_3/mmc", "property": "point defect", "of": {"defect": "interstitial H"}, "method": {"name": "DD-RSH-CAM supercell at one k-point, with the atoms held where r²SCAN+rVV10 left them after a search in PBEsol, and corrected for its size", "program": "VASP 6.6.1, with our DFT code for the band gap and the permittivities, and pydefect 0.10.1 for the correction", "known_error": "Hydrogen's levels were 0.13 eV from measured ones on average in eight semiconductors."}, "notes": ["Charges from +1 to −1 were calculated, in a supercell of 48 atoms whose images lie 9.7 Å apart. There, at one mean-value k-point, away from Γ, VASP relaxed eleven defect structures with PBEsol, and then, with r²SCAN+rVV10, the best at each charge that the defect held. A relaxation stops, often at its first step in the second functional, once it is predicted to gain under 4 meV more in the first or 8 meV in the second, and that gain is counted. One that runs out of steps may have up to 50 meV left. The size correction (after Kumagai and Oba) uses a static permittivity of 19 to 20 by axis.", "Only its likeliest places were calculated, so a lower one may have been missed. Only the nearest neighbours are listed, so longer bonds may be left out.", "A shallow level's depth isn't the hybrid's own, since the model takes its mass and permittivity from the study in r²SCAN.", "The remaining notes are on the crystal's structure and ground state.", "With spin–orbit coupling a gap in r²SCAN+rVV10 is usually too narrow, so it needn't be nearer the real one than the gap without."], "caution": "The crystal's structure or ground state is in some doubt; see the notes after the results.", "structure": {"cell": {"a": 4.843, "c": 9.202}, "sites": [["Ba", "2a", 0, 0, 0], ["Ag", "2c", "1/3", "2/3", 0.25], ["Sb", "2d", "1/3", "2/3", 0.75]], "relaxed_in": "r²SCAN+rVV10", "starting_structure": "a calculated one from the Materials Project"}, "values": {"host_band_gap_eV": 0.43, "stable_charges": [0, -1], "transition_levels": [{"charges": "0/-1", "above_valence_band_eV": 0.0, "below_conduction_band_eV": 0.43, "kind": "shallow acceptor"}]}, "ground_state": {"method": "r²SCAN+rVV10", "program": "our DFT code", "energy_above_hull_meV_per_atom": 0, "magnetic_order": "none"}, "notes_on_the_results": {"notes": ["VASP then ran DD-RSH-CAM on two of the defect's structures and on the perfect cell, with the atoms held. Those are the states that were stable in r²SCAN or might become so, and the hybrid hasn't tested any other charge. The valence-band top is the perfect cell's highest level, moved by r²SCAN's step from its k-point to the true top, and the gap of 0.4 eV is DD-RSH-CAM's by our DFT code. These values leave out spin–orbit coupling, which narrows the ground state's gap by 0.16 eV. DD-RSH-CAM's share of exact exchange falls from 100% at short range to 8% at long range, which is the inverse of the crystal's electronic permittivity, and is half way between at 0.4 Å.", "As the Fermi level rises through the gap, the defect's charge goes from 0 to −1. (0/−1) is shallow: no deeper state of its hole was found, and a hydrogen-like model with a calculated band mass of 0.16 free-electron masses binds it by under 0.01 eV. No positive state was found to be stable in the gap.", "Counting from the valence-band top, the study from r²SCAN+rVV10's energies, in HSE06's gap of 0.5 eV, has (0/−1) shallow, under 0.01 eV from the valence-band top by a hydrogen-like model.", "At a charge of −1, it has 1 Ag at 1.85 Å and 3 Ba at 2.67 Å.", "The remaining notes are on the crystal's structure and ground state.", "In r²SCAN+rVV10, a gap as narrow as this crystal's is often half the real one, or less."]}, "run_times": {"this_property": ["Our DFT code, r²SCAN DFPT permittivity and Born charges with their ground state (6 atoms, 256 k-points, further k-points of its own for the field's response): 36 s on 16 vCPUs (AMD EPYC).", "Our DFT code, RPA@r²SCAN dielectric matrix at one q-point with its ground state (6 atoms, 4 k-points, 780 empty bands, 150 eV screening cutoff): 9 s on 16 vCPUs (AMD EPYC).", "Our DFT code, DD-RSH-CAM single point (6 atoms, 108 k-points): 32 s on 16 vCPUs (AMD EPYC).", "Our DFT code, r²SCAN single point, 2 runs (6 atoms): 6 s (75 k-points) and 8 s (256 k-points) on 4 vCPUs (AMD EPYC).", "Our DFT code, r²SCAN single point with band energies, 4 runs (6 atoms): from 5 s (144 k-points, bands at 4 k-points) to 11 s (196 k-points, bands at 84 k-points) on 4 vCPUs (AMD EPYC), summing to 30 s.", "Our DFT code, HSE06 single point (6 atoms, 108 k-points): 20 s on 16 vCPUs (AMD EPYC).", "Our DFT code, r²SCAN DFPT Γ-point phonons, permittivity and Born charges with their ground state (6 atoms, 196 k-points, 726-point k-mesh for the density and further k-points of its own for the field's response): 65 s on 16 vCPUs (AMD EPYC).", "pydefect, finite-size charge corrections, 12 runs: 2 to 3 s each on 4 vCPUs, summing to 30 s.", "Its runs, timed or not, include those on the perfect crystal, and the semilocal search for the defect's structures."]}}